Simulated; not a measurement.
{"material": "amorphous SiO₂/largely crystalline HfO₂ with an oxide layer of 75% Th and 25% Mo", "family": "dipole layers between amorphous silica and largely crystalline hafnia", "design": {"dopant": "Mo", "codopant": "Th", "share": 75}, "added_cations_1e14_per_cm2": {"Mo": 1.81, "Th": 5.44}, "method": "Learned potentials made this structure. NEP89 quenched the two films, and PET-MAD relaxed them, and then, with every mass set to 25 u, melted the middle of the stack at 5000 K, held it at 3200 K for 4.5 ps, cooled it to 1400 K in 9 ps and then to 100 K, and relaxed it. r²SCAN at 500 eV (PAW, Γ point, dipole correction) then relaxed it for up to 12 steps, towards 0.12 eV/Å. Atoms tagged 0 stayed where the potentials put them, and those tagged 2 moved as one body. The undoped stacks' and crystalline oxides' values were calculated beforehand in the DFT code, with the same PAW files. A threshold shift is the vacuum step of a blank, which is the same stack with a layer of HfO₂, less this stack's.", "check_against_measurements": "This method missed its check: for six elements, differences between mean shifts were 0.32 V off, where 0.25 was allowed and predicting no change gives 0.44. That supports a large change's direction, and not its size. The other quantities are unchecked. No measured shift was compared for Mo. No measured shift was compared for Th.", "limits": "There is no silicon channel, gate metal or fixed charge, and the layer was put at the interface by hand. The potentials have no explicit long-range electrostatics. PET-MAD's energies favour large dipoles more than r²SCAN's do, so it probably exaggerates differences between layers. The slab's free faces can set its gap. The melt's height is fixed by an assumed volume for each oxide, which the added thickness mostly repeats.", "note": "This is one small glass. Its step scatters from glass to glass by 0.6 to 1.2 V, depending on the layer, so only the mean of many is a prediction. A state's shares are as the DFT code divides it among the atoms, and another division would give other shares.", "zero_of_the_shifts": "The blank only adds HfO₂ to HfO₂, which should shift nothing, yet its vacuum step lies 0.26 ± 0.05 V from that of the stack with no layer, for an unknown cause. So the zero of these shifts is unsure by about that much, and those from the blank were mostly more negative than the measured ones.", "threshold_shift_of_all_cells_V": {"mean": -0.302, "standard_error": 0.068, "cells": 125, "mean_from_the_stack_with_no_layer": -0.033}, "r2SCAN": {"vacuum_step_hafnia_less_silica_eV": -2.136, "slab_gap_eV": 2.217, "highest_filled_state_shares": {"O": 0.94, "Si": 0.04, "Hf": 0.0, "Mo": 0.0, "Th": 0.02}, "lowest_empty_state_shares": {"O": 0.37, "Si": 0.0, "Hf": 0.02, "Mo": 0.57, "Th": 0.04}, "threshold_shift_V": 0.576, "largest_force_left_eV_per_angstrom": 0.22, "dopants": {"Mo": {"effective_coordination_number": 4.36, "oxygen_bond_angstrom": 1.831, "share_of_its_oxygens_on_Si": 0.0, "share_of_its_oxygens_on_Hf": 0.5}, "Th": {"effective_coordination_number": 5.35, "oxygen_bond_angstrom": 2.322, "share_of_its_oxygens_on_Si": 0.24, "share_of_its_oxygens_on_Hf": 0.52}}, "Si_O_Si_bridges": 46, "oxygens_on_one_Si": 5, "O_O_bonds": 0}, "structure_from_the_learned_potentials": {"cell_angstrom": [10.5, 10.5, 30.0], "elements": "O O Si O O O O Si Si O O Si O O O Si O O Si Si Si O O Si O O O Si O O Si Si O O O O O Si Si O O O Si Si O O Si O O Si O O O O O O O O O Si O Si Si O O O O Si Si O O Si O Hf O Hf O Hf Hf O O Hf Hf O O O O Hf O O O O O O O Hf O Hf O Hf O Hf O O Hf O O Hf O O O Hf O Hf O O O O O Hf O O O Hf O O O O Hf Hf O Hf Hf Hf O O O Hf O O O O O Hf Mo Th Th O O O O Th O O O O O O O O Mo Th O O Th O O O O Th", "tags": "01110100010100111001001000001100110001001010111011101010000110101111011111221112112122221122211211111212211122222222111112111212122112122221122211111111111111111111111111", "positions_angstrom": [[2.293, 9.936, 7.183], [10.344, 0.348, 11.183], [5.123, 7.44, 12.072], [9.792, 3.692, 14.002], [10.026, 10.475, 7.388], [9.26, 7.448, 11.975], [7.614, 9.796, 6.079], [3.198, 8.731, 6.589], [0.568, 2.601, 8.656], [5.498, 2.246, 12.004], [9.346, 1.275, 5.291], [4.101, 1.418, 11.21], [1.461, 1.271, 8.664], [9.196, 4.045, 5.423], [7.312, 4.018, 12.9], [6.444, 6.032, 9.801], [8.799, 2.233, 11.969], [6.15, 9.936, 8.235], [1.002, 10.329, 8.083], [5.96, 3.801, 12.017], [3.392, 6.002, 7.465], [3.493, 7.612, 7.742], [9.513, 4.819, 11.613], [0.441, 7.893, 5.788], [5.853, 1.203, 6.273], [0.282, 7.858, 7.43], [1.754, 5.787, 7.531], [6.083, 5.442, 6.73], [8.01, 6.292, 10.02], [7.796, 0.584, 10.128], [0.398, 6.431, 8.24], [9.341, 2.633, 6.212], [2.866, 4.889, 11.086], [3.886, 2.746, 10.209], [2.081, 8.043, 5.516], [0.166, 2.857, 7.114], [4.703, 9.292, 6.107], [3.058, 4.012, 9.716], [6.062, 10.117, 6.618], [10.09, 9.16, 5.207], [6.065, 4.619, 10.598], [6.029, 2.026, 8.734], [3.258, 9.617, 12.844], [9.2, 10.286, 5.983], [1.111, 9.46, 9.47], [1.521, 3.745, 9.257], [1.345, 10.289, 10.857], [9.614, 5.577, 7.645], [2.506, 0.906, 10.894], [3.34, 5.206, 12.589], [9.74, 2.351, 9.55], [6.267, 6.156, 8.173], [3.831, 0.681, 12.84], [4.55, 5.86, 6.264], [5.065, 0.328, 10.43], [10.116, 6.56, 5.277], [7.469, 5.895, 5.957], [5.995, 3.833, 6.734], [8.076, 2.392, 7.192], [6.299, 0.568, 9.426], [1.921, 9.263, 12.016], [9.087, 5.544, 6.068], [9.152, 1.337, 10.68], [3.85, 4.76, 8.435], [3.074, 9.218, 14.394], [9.459, 4.859, 17.177], [4.728, 8.987, 12.404], [9.385, 6.284, 10.885], [6.465, 2.39, 7.216], [4.773, 4.454, 12.998], [0.154, 6.484, 9.831], [8.922, 3.7, 12.649], [6.325, 4.673, 21.075], [8.118, 0.783, 20.638], [4.613, 0.585, 22.783], [8.105, 1.847, 24.362], [0.981, 9.747, 19.287], [4.552, 6.023, 20.628], [6.265, 3.445, 19.308], [6.351, 2.998, 24.791], [4.779, 2.029, 18.718], [3.194, 8.027, 15.987], [9.851, 4.432, 23.26], [9.854, 4.94, 20.99], [4.612, 5.835, 22.778], [9.858, 0.556, 24.736], [1.102, 0.59, 22.779], [4.607, 7.094, 24.359], [2.893, 4.606, 21.109], [5.02, 9.554, 16.291], [9.861, 8.248, 24.789], [8.108, 8.563, 22.976], [4.61, 8.562, 22.971], [2.872, 9.934, 21.154], [2.726, 9.222, 17.516], [4.606, 1.847, 24.362], [2.771, 1.909, 20.489], [1.309, 5.73, 20.669], [8.564, 7.316, 16.663], [3.931, 0.576, 17.372], [8.704, 7.489, 19.524], [1.103, 1.848, 24.361], [7.981, 2.164, 18.909], [1.102, 3.314, 22.97], [1.104, 7.098, 24.356], [6.311, 2.002, 20.817], [1.232, 7.096, 19.186], [2.779, 8.594, 19.582], [6.362, 0.557, 24.734], [4.605, 3.309, 22.967], [2.855, 5.805, 24.722], [9.858, 9.684, 23.263], [8.101, 5.84, 22.779], [2.854, 4.428, 23.257], [8.103, 3.313, 22.972], [1.097, 5.838, 22.776], [4.327, 6.426, 15.81], [1.113, 4.243, 19.127], [1.409, 7.152, 16.33], [7.999, 6.052, 20.706], [9.749, 10.123, 21.21], [2.855, 8.245, 24.788], [2.328, 1.597, 17.837], [9.693, 3.57, 19.02], [2.842, 7.137, 21.063], [6.356, 5.805, 24.735], [6.49, 4.011, 17.216], [6.355, 8.247, 24.793], [2.897, 3.268, 18.772], [6.361, 9.68, 23.265], [8.113, 0.59, 22.781], [1.031, 0.653, 20.673], [4.564, 0.914, 20.667], [6.354, 4.432, 23.262], [10.066, 2.032, 20.321], [9.853, 2.999, 24.789], [2.855, 0.556, 24.73], [8.107, 7.095, 24.363], [2.854, 2.996, 24.787], [4.538, 4.563, 19.159], [6.508, 9.965, 20.992], [1.108, 8.564, 22.965], [9.852, 5.806, 24.732], [2.858, 9.68, 23.262], [7.718, 5.616, 17.006], [8.259, 7.51, 13.961], [0.668, 4.923, 15.323], [2.456, 4.823, 13.882], [5.471, 7.146, 10.505], [6.308, 7.191, 20.81], [4.381, 7.43, 19.092], [6.418, 8.552, 19.022], [7.453, 9.585, 14.148], [7.459, 1.219, 16.187], [9.951, 2.288, 17.347], [6.533, 6.516, 17.994], [7.993, 4.722, 19.164], [2.93, 4.071, 16.85], [7.144, 5.574, 15.332], [8.203, 10.225, 18.75], [8.731, 0.965, 17.319], [10.349, 8.212, 17.867], [3.716, 6.769, 12.557], [4.631, 1.739, 15.802], [4.713, 4.337, 15.657], [4.508, 10.051, 19.165], [6.363, 6.992, 12.962], [9.715, 10.17, 16.628], [10.113, 6.443, 14.441], [5.725, 0.222, 14.469]]}, "structure_after_r2SCAN": {"cell_angstrom": [10.5, 10.5, 30.0], "elements": "O O Si O O O O Si Si O O Si O O O Si O O Si Si Si O O Si O O O Si O O Si Si O O O O O Si Si O O O Si Si O O Si O O Si O O O O O O O O O Si O Si Si O O O O Si Si O O Si O Hf O Hf O Hf Hf O O Hf Hf O O O O Hf O O O O O O O Hf O Hf O Hf O Hf O O Hf O O Hf O O O Hf O Hf O O O O O Hf O O O Hf O O O O Hf Hf O Hf Hf Hf O O O Hf O O O O O Hf Mo Th Th O O O O Th O O O O O O O O Mo Th O O Th O O O O Th", "tags": "01110100010100111001001000001100110001001010111011101010000110101111011111221112112122221122211211111212211122222222111112111212122112122221122211111111111111111111111111", "positions_angstrom": [[2.293, 9.936, 7.183], [10.352, 0.47, 11.239], [5.123, 7.66, 11.911], [9.762, 3.982, 13.994], [10.026, 10.475, 7.388], [9.401, 7.731, 11.742], [7.614, 9.796, 6.079], [3.198, 8.731, 6.589], [0.568, 2.601, 8.656], [5.575, 2.354, 12.022], [9.346, 1.275, 5.291], [4.083, 1.482, 11.165], [1.461, 1.271, 8.664], [9.196, 4.045, 5.423], [7.263, 4.15, 12.946], [6.466, 6.134, 9.773], [8.81, 2.422, 11.962], [6.15, 9.936, 8.235], [1.002, 10.329, 8.083], [5.968, 3.931, 11.98], [3.392, 6.002, 7.465], [3.493, 7.612, 7.742], [9.418, 5.03, 11.619], [0.441, 7.893, 5.788], [5.853, 1.203, 6.273], [0.282, 7.858, 7.43], [1.754, 5.787, 7.531], [6.083, 5.442, 6.73], [8.017, 6.476, 9.962], [7.812, 0.643, 10.169], [0.398, 6.431, 8.24], [9.341, 2.633, 6.212], [2.804, 5.083, 10.972], [3.872, 2.881, 10.324], [2.081, 8.043, 5.516], [0.166, 2.857, 7.114], [4.703, 9.292, 6.107], [3.026, 4.086, 9.707], [6.062, 10.117, 6.618], [10.09, 9.16, 5.207], [6.143, 4.712, 10.566], [6.029, 2.026, 8.734], [3.299, 9.792, 12.865], [9.2, 10.286, 5.983], [1.07, 9.493, 9.508], [1.514, 3.743, 9.263], [1.329, 10.341, 10.886], [9.614, 5.577, 7.645], [2.551, 0.888, 10.784], [3.314, 5.419, 12.448], [9.734, 2.403, 9.544], [6.267, 6.156, 8.173], [3.804, 0.895, 12.782], [4.55, 5.86, 6.264], [5.103, 0.43, 10.432], [10.116, 6.56, 5.277], [7.469, 5.895, 5.957], [5.995, 3.833, 6.734], [8.076, 2.392, 7.192], [6.334, 0.586, 9.421], [1.87, 9.442, 12.175], [9.087, 5.544, 6.068], [9.152, 1.446, 10.714], [3.85, 4.76, 8.435], [3.388, 9.505, 14.442], [9.432, 5.967, 16.952], [4.654, 9.184, 12.185], [9.395, 6.444, 10.808], [6.465, 2.39, 7.216], [4.726, 4.614, 12.854], [0.205, 6.483, 9.818], [8.881, 3.9, 12.658], [6.167, 5.696, 20.582], [8.056, 1.708, 20.125], [4.508, 1.614, 22.26], [8.0, 2.876, 23.839], [0.788, 10.564, 18.84], [4.442, 6.992, 20.027], [6.172, 4.356, 18.871], [6.246, 4.027, 24.268], [4.658, 2.909, 18.282], [3.253, 8.389, 16.132], [9.746, 5.462, 22.737], [9.715, 5.943, 20.496], [4.507, 6.864, 22.255], [9.752, 1.586, 24.214], [0.996, 1.62, 22.256], [4.502, 8.124, 23.836], [2.807, 5.581, 20.552], [5.303, 10.481, 16.379], [9.755, 9.277, 24.266], [8.003, 9.592, 22.453], [4.504, 9.591, 22.448], [2.715, 10.911, 20.653], [2.525, 10.159, 17.013], [4.5, 2.876, 23.839], [2.817, 2.944, 20.319], [1.171, 6.693, 20.176], [8.332, 8.291, 16.226], [3.645, 1.378, 17.046], [8.604, 8.442, 18.979], [0.997, 2.877, 23.838], [7.931, 3.105, 18.448], [0.996, 4.344, 22.447], [0.999, 8.127, 23.833], [6.247, 2.98, 20.374], [1.029, 8.058, 18.793], [2.575, 9.55, 19.118], [6.256, 1.586, 24.211], [4.499, 4.338, 22.444], [2.749, 6.834, 24.199], [9.752, 10.714, 22.74], [7.995, 6.87, 22.256], [2.748, 5.457, 22.734], [7.997, 4.343, 22.449], [0.991, 6.867, 22.253], [4.335, 6.868, 15.526], [1.013, 5.188, 18.71], [1.451, 7.673, 16.194], [7.818, 7.108, 20.185], [9.671, 11.12, 20.695], [2.75, 9.274, 24.265], [2.084, 2.273, 18.051], [9.577, 4.548, 18.663], [2.802, 8.103, 20.54], [6.25, 6.834, 24.212], [6.484, 4.832, 16.818], [6.25, 9.276, 24.27], [2.793, 4.178, 18.617], [6.255, 10.71, 22.742], [8.008, 1.619, 22.258], [1.015, 1.642, 20.047], [4.531, 1.839, 20.2], [6.248, 5.461, 22.739], [9.997, 3.018, 19.901], [9.747, 4.028, 24.266], [2.75, 1.585, 24.207], [8.001, 8.124, 23.84], [2.748, 4.026, 24.264], [4.449, 5.461, 18.63], [6.42, 10.956, 20.447], [1.002, 9.594, 22.442], [9.746, 6.836, 24.209], [2.753, 10.71, 22.74], [7.627, 6.482, 16.647], [8.322, 8.085, 13.622], [0.613, 5.378, 15.204], [2.424, 5.094, 13.746], [5.428, 7.245, 10.366], [6.089, 8.213, 20.127], [4.01, 8.263, 18.229], [6.296, 9.575, 18.258], [7.401, 10.146, 13.879], [7.501, 2.153, 15.657], [9.909, 3.355, 16.91], [6.367, 7.395, 17.537], [7.839, 5.663, 18.759], [2.703, 4.56, 16.574], [7.289, 6.267, 14.959], [8.139, 11.183, 18.19], [8.752, 1.944, 16.833], [10.229, 9.04, 17.306], [3.755, 6.952, 12.439], [4.371, 2.369, 15.431], [4.568, 4.771, 15.401], [4.334, 10.876, 18.776], [6.444, 7.328, 12.723], [9.792, 11.178, 16.188], [10.098, 6.98, 14.375], [5.789, 0.888, 14.24]]}, "run_times": ["melt and quench of 2 cells with the learned potential PET-MAD, 64 runs (170 atoms): 2,316 to 6,025 s each on 4 vCPUs (AMD EPYC, Intel Xeon).", "r²SCAN relaxation, 127 runs (170 atoms): 137 to 1,621 s each on 16 vCPUs (AMD EPYC, Intel Xeon).", "HSE06 single point, 4 runs (170 atoms): 528 to 2,302 s each on 16 vCPUs (AMD EPYC, Intel Xeon)."]}